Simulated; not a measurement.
{"formula": "Li4Al3Ge3O12I", "space_group": "P-43n", "property": "vacancy", "of": {"defect": "Li vacancy", "charge": 0}, "method": {"name": "r²SCAN supercell, relaxed in a fixed cell", "program": "dft", "known_error": "In 25 pure metals the vacancy's energy was 0.3 eV from the measured one on average and up to 1.1 eV off, and five vacancies other than O's in compounds with a gap were 0.2 to 1.1 eV too low; no alloy or metallic compound was checked, and of magnetic compounds only two oxides, whose O vacancies were 0.3 and 0.9 eV too high."}, "notes": ["It is in a supercell of 92 atoms that repeats every 12.3 Å.", "In the compound the chemical potential of Li is at most its element's, and wherever it is lower, the vacancy costs less by as much.", "Only the neutral defect was calculated, though in a crystal with a gap a charged one may cost less.", "The values leave out spin–orbit coupling.", "The remaining notes are on the crystal's structure and ground state.", "The gap in r²SCAN is typically 20 to 30% too narrow, by our tests.", "With spin–orbit coupling a gap in r²SCAN is usually too narrow, so it needn't be nearer the real one than the gap without."], "caution": "Some of these results are doubtful; see the notes after them.", "values": {"formation_energy_with_its_atom_put_in_its_element_eV": 5.1, "the_same_with_no_atom_moved_eV": 5.35, "element_as": "bcc Li (space group Im-3m)", "change_of_net_moment_muB": null}, "structure": {"cell": {"a": 8.725}, "sites": [["Li", "8e", 0.1897, 0.1897, 0.1897], ["Al", "6c", 0.25, 0.5, 0], ["Ge", "6d", 0.25, 0, 0.5], ["O", "24i", 0.0926, 0.3602, 0.6404], ["I", "2a", 0, 0, 0]], "relaxed_in": "r²SCAN", "starting_structure": "a calculated one from the Materials Project"}, "ground_state": {"method": "r²SCAN", "program": "dft", "energy_above_hull_meV_per_atom": 0, "magnetic_order": "none"}, "notes_on_the_results": {"notes": ["Relaxing moves the nearest atoms: 3 O by 0.09 Å outwards.", "It has no moment in this cell, where both spins share an odd number of electrons equally, though a lone vacancy would have at least one unpaired. A state with 1.0 μB lies 0.16 eV lower in this cell. It was set aside, since it lies higher once each has its estimated correction for band filling. That estimate is rough for such a vacancy, so its moment is unsure. The crystal's gap in r²SCAN is 3.91 eV, and the vacancy leaves 1.0 holes in the valence band or near it. Electrons or holes crowd the band of so small a cell, and an estimate of that, 0.22 eV, has been taken off the energy. Even so, the vacancy's energy can lie 0.5 eV from a lone one's.", "Many real oxides, nitrides and halides trap a hole on one or two anions beside a cation's vacancy, and a functional without exact exchange tends to spread it. So such a vacancy's empty levels may lie much deeper in the gap, and nothing here shows that it is a shallow acceptor.", "A learned potential (PET-OMat) gave DFT its first guess, and found no other low minimum by pushing the atoms around this vacancy.", "The remaining notes are on the crystal's structure and ground state.", "The competing phase LiI in space group P6_3mc has its ions in tetrahedra, and isn't the usual form, which is rock salt.", "The ground state's band edges weren't searched for again with spin–orbit coupling, so its gap with that may be too wide."]}, "run_times": {"this_property": ["The learned potential PET-OMat, relaxations of a supercell with a vacancy (91 atoms, 1 defect position): 60 s on 16 vCPUs (AMD EPYC).", "r²SCAN relaxation in a fixed cell, 3 runs (2×2×2 k-mesh): from 22 s (91 atoms, 4 steps) to 83 s (91 atoms, spin-polarised, 8 steps) on 16 vCPUs, summing to 3.0 min.", "r²SCAN single point, 4 runs (91 atoms): from 16 s (2×2×2 k-mesh) to 43 s (2×2×2 k-mesh, spin-polarised) on 16 vCPUs, summing to 2.2 min.", "r²SCAN single point, 2 runs (46 atoms): 20 s (16 k-points) and 22 s (32 k-points) on 4 vCPUs (AMD EPYC).", "Together these used 1.7 vCPU-hours.", "Its runs, timed or not, include those on the perfect crystal, but not any shared ones behind its element's energy."]}}